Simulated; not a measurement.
{"material": "ErPt₂ on AlSb(110)", "family": "metallic compounds on III–V and II–VI semiconductors", "design": {"semiconductor": "AlSb", "face": "(110)", "contact": "ErPt2"}, "name": "ErPt₂ on AlSb(110)", "semiconductor": "AlSb", "semiconductor_face": "(110)", "contact": "ErPt2", "contact_structure": "relaxed from COD 1524291", "contact_space_group": "Fd-3m", "spin": "none, so any magnetic order is left out", "terminating_element": null, "segregated_element": null, "method": "Periodic cells of alternating semiconductor and contact, each with two interfaces and its own orientation of the contact, which takes the strain. The learned potential PET-MAD chose each cell's endings and arrangement. Our DFT code then relaxed all but the semiconductor's middle in r²SCAN (PAW, 480 eV). A barrier joins r²SCAN's Fermi level to the bulk's HSE06 band edges through the electrostatic potential in that middle, with spin–orbit coupling in the valence edge. It and the interface energy are means of the cell's two interfaces. The interface energy is against the bulk semiconductor and the strained contact, whose strain energy is the learned potential's, at the chemical potentials given, which are in the middle of any range that is left free, and against the pure element for any added atoms. That with no reservoir has each cell at the potentials that favour it least, of those that the two crystals allow. A relaxation has settled once its forces are under 0.12 eV/Å and the next step promises under 0.03 eV, or once they are under 0.35 eV/Å and two steps have gained under 0.03 eV.", "check_against_measurements": {"summary": "This method failed its comparison with measurements on such contacts. Against 47 published barriers of cleanly laid contacts on III–V crystals, nearly all pure metals and two on an antimony-covered face, it was 0.30 eV off (root mean square), and 0.19 eV too low on average. The difference between two contacts on one crystal was 0.22 eV off, which is worse than the 0.17 eV of predicting none, though the difference between two semiconductors under one metal did beat that. These compounds, the ordered alloys and interface energies are unchecked. So these values are this method's, and aren't known to be a real contact's.", "properties": {}}, "known_limit": "Where our DFT code holds a lanthanide's 4f shell in the core, it uses pslibrary's PAW files with an added f projector. That projector was set by agreement with VASP, so a repeat in VASP isn't wholly independent.", "notes": ["the 4f electrons of Er are held in the core, as for a trivalent atom", "every interface is clean and at 0 K; the search lets the outer 3 to 4 Å of each crystal mix, which for a reactive metal can take up most or all of the contact, as that may be only 11 Å thick", "the search is short and can miss the lowest arrangement, and the barriers have no image lowering or band bending", "the k-mesh is shifted to leave out the zone's centre, so states at a band's very edge aren't sampled; a negative barrier means that the Fermi level lies in the band, and its size is rough", "VASP supplied the band edges' small steps from the k-mesh to the true extrema, and the spin–orbit shift", "the learned potential was given Y in place of Er"], "caution": "Some of these results are doubtful; see the notes after them.", "electron_barrier_eV": 0.97, "hole_barrier_eV": 0.6, "hse06_band_gap_eV": 1.57, "interface_energy_J_per_m2": 0.21, "interface_energy_with_no_reservoir_J_per_m2": 0.45, "values_are": "means over the cells", "cells_without_a_result": 0, "barrier_standard_error_eV": 0.14, "barrier_standard_error_is": "from the 0.14 eV by which such a contact's cells usually scatter", "chemical_potentials_against_the_elements_eV": {"Al": -0.27, "Sb": -0.27, "Er": -1.82, "Pt": -0.91}, "cells": [{"contact_face": "(110)", "contact_strains_percent": [-0.4, -0.4], "area_angstrom2": 81.0, "formula": "Al37Er19Pt40Sb35", "electron_barrier_eV": 0.97, "hole_barrier_eV": 0.6, "interface_energy_J_per_m2": 0.21, "k_mesh": [4, 4, 1], "largest_force_eV_per_angstrom": 0.058, "relaxation_settled": true, "thickest_mixed_layer_angstrom": 2.2, "contact_atoms": 59, "contact_atoms_over_3.6_angstrom_from_the_semiconductors": 28, "structure_from_the_learned_potential": {"lattice_angstrom": [[4.37, 6.18, 0.0], [-8.74, 6.18, 0.0], [-1.516, -1.938, 38.512]], "species": ["Pt", "Pt", "Pt", "Pt", "Pt", "Pt", "Pt", "Er", "Er", "Er", "Er", "Pt", "Pt", "Al", "Pt", "Pt", "Al", "Pt", "Er", "Al", "Sb", "Sb", "Sb", "Pt", "Al", "Sb", "Sb", "Sb", "Al", "Al", "Sb", "Al", "Sb", "Al", "Al", "Sb", "Al", "Al", "Al", "Sb", "Sb", "Sb", "Al", "Al", "Al", "Sb", "Sb", "Sb", "Al", "Al", "Al", "Sb", "Sb", "Sb", "Al", "Al", "Al", "Sb", "Sb", "Sb", "Al", "Al", "Al", "Sb", "Sb", "Sb", "Al", "Al", "Al", "Sb", "Sb", "Sb", "Al", "Al", "Al", "Sb", "Sb", "Sb", "Sb", "Sb", "Al", "Sb", "Al", "Al", "Er", "Sb", "Al", "Pt", "Pt", "Al", "Pt", "Al", "Er", "Al", "Sb", "Pt", "Pt", "Pt", "Pt", "Er", "Er", "Pt", "Er", "Er", "Pt", "Pt", "Pt", "Pt", "Pt", "Pt", "Pt", "Er", "Er", "Er", "Er", "Pt", "Pt", "Pt", "Pt", "Pt", "Pt", "Pt", "Pt", "Er", "Er", "Er", "Er", "Pt", "Pt", "Pt", "Pt"], "cartesian_positions_angstrom": [[-4.728, 5.656, -16.496], [-0.658, 2.688, -16.285], [-0.391, 7.164, -16.237], [-4.864, 10.531, -16.136], [-4.867, 7.977, -15.2], [1.634, 3.328, -15.028], [-2.665, 6.456, -14.995], [-3.178, 3.383, -14.98], [-2.18, 9.469, -14.979], [-7.546, 6.536, -14.944], [2.099, 6.329, -14.708], [-0.517, 4.942, -14.648], [-4.888, 5.458, -13.771], [-4.994, 9.953, -13.634], [-0.531, 2.375, -13.533], [-0.502, 7.582, -13.428], [0.81, 4.31, -12.64], [-2.999, 11.016, -12.458], [-2.229, 5.337, -12.231], [-0.647, 9.794, -12.228], [-7.152, 7.521, -12.082], [-2.97, 8.251, -12.038], [1.829, 7.802, -11.968], [2.893, 5.25, -11.926], [2.232, 3.27, -10.14], [-0.144, 4.58, -9.903], [-4.25, 11.01, -9.782], [-4.276, 4.617, -9.746], [-2.199, 9.342, -9.684], [-2.241, 2.942, -9.602], [-6.536, 7.901, -7.781], [-0.046, 6.098, -7.683], [-2.187, 7.677, -7.622], [-4.448, 6.262, -7.603], [-8.649, 6.288, -7.565], [2.159, 7.573, -7.513], [-2.185, 9.27, -5.463], [-6.555, 9.27, -5.463], [-2.185, 3.09, -5.463], [-4.37, 4.635, -5.463], [-4.37, 10.816, -5.463], [0.0, 4.635, -5.463], [-4.37, 6.18, -3.278], [-4.37, 12.361, -3.278], [0.0, 6.18, -3.278], [-2.185, 7.725, -3.278], [-6.555, 7.725, -3.278], [2.185, 7.725, -3.278], [-2.185, 9.27, -1.092], [-6.555, 9.27, -1.092], [-2.185, 3.09, -1.092], [-4.37, 4.635, -1.092], [-4.37, 10.816, -1.092], [0.0, 4.635, -1.092], [-4.37, 6.18, 1.092], [-8.74, 6.18, 1.092], [0.0, 6.18, 1.092], [-2.185, 7.725, 1.092], [-6.555, 7.725, 1.092], [2.185, 7.725, 1.092], [-2.185, 9.27, 3.278], [-6.555, 9.27, 3.278], [-2.185, 3.09, 3.278], [-4.37, 4.635, 3.278], [-4.37, 10.816, 3.278], [0.0, 4.635, 3.278], [-4.37, 6.18, 5.463], [-8.74, 6.18, 5.463], [0.0, 6.18, 5.463], [-2.185, 7.725, 5.463], [-6.555, 7.725, 5.463], [2.185, 7.725, 5.463], [2.24, 3.26, 7.455], [-2.177, 3.079, 7.67], [-2.258, 9.21, 7.664], [-4.333, 10.93, 7.686], [0.008, 4.645, 7.682], [-4.422, 4.569, 7.754], [-6.358, 7.889, 9.532], [-2.177, 7.322, 9.6], [0.148, 0.306, 9.812], [-2.245, 1.607, 9.929], [-4.434, 6.099, 10.071], [0.158, 5.798, 10.144], [-0.525, 9.351, 10.891], [-3.656, 10.537, 11.435], [1.269, 2.576, 11.766], [0.172, 4.641, 12.323], [-4.056, 5.186, 12.405], [-1.755, 2.883, 12.485], [-0.077, 0.555, 12.423], [-6.292, 6.159, 12.627], [-3.507, 7.881, 12.695], [2.587, 4.744, 12.947], [-0.307, 7.184, 13.048], [-6.376, 8.222, 13.951], [-1.945, 10.142, 13.877], [-1.985, 4.996, 14.07], [2.212, 7.074, 14.12], [-0.247, 2.975, 15.25], [-3.819, 12.031, 15.148], [-1.971, 7.608, 15.244], [-3.716, 3.022, 15.266], [-4.758, 6.108, 15.421], [2.369, 4.466, 15.423], [-4.188, 9.078, 15.356], [0.158, 5.971, 15.649], [-6.37, 8.31, 16.753], [-2.168, 5.395, 16.804], [2.444, 6.755, 16.83], [-2.013, 9.976, 16.631], [-4.758, 10.721, 18.096], [-0.359, 7.61, 18.077], [-3.665, 7.613, 18.078], [0.661, 4.48, 18.155], [0.19, 1.516, 18.146], [-4.268, 4.471, 18.149], [-2.045, 2.982, 17.956], [-6.443, 6.038, 18.183], [2.384, 6.954, 19.519], [-2.129, 9.78, 19.336], [-2.064, 5.172, 19.527], [-6.358, 8.392, 19.537], [-0.337, 3.003, 20.92], [-4.756, 6.067, 20.766], [-8.041, 6.065, 20.791], [-3.639, 2.974, 20.798], [0.149, 6.074, 20.733], [-4.206, 9.18, 20.93], [-2.105, 7.514, 20.815], [2.387, 4.608, 20.826]]}, "structure_relaxed_in_r2scan": {"lattice_angstrom": [[4.37, 6.18, 0.0], [-8.74, 6.18, 0.0], [-1.502, -1.884, 38.383]], "species": ["Pt", "Pt", "Pt", "Pt", "Pt", "Pt", "Pt", "Er", "Er", "Er", "Er", "Pt", "Pt", "Al", "Pt", "Pt", "Al", "Pt", "Er", "Al", "Sb", "Sb", "Sb", "Pt", "Al", "Sb", "Sb", "Sb", "Al", "Al", "Sb", "Al", "Sb", "Al", "Al", "Sb", "Al", "Al", "Al", "Sb", "Sb", "Sb", "Al", "Al", "Al", "Sb", "Sb", "Sb", "Al", "Al", "Al", "Sb", "Sb", "Sb", "Al", "Al", "Al", "Sb", "Sb", "Sb", "Al", "Al", "Al", "Sb", "Sb", "Sb", "Al", "Al", "Al", "Sb", "Sb", "Sb", "Al", "Al", "Al", "Sb", "Sb", "Sb", "Sb", "Sb", "Al", "Sb", "Al", "Al", "Er", "Sb", "Al", "Pt", "Pt", "Al", "Pt", "Al", "Er", "Al", "Sb", "Pt", "Pt", "Pt", "Pt", "Er", "Er", "Pt", "Er", "Er", "Pt", "Pt", "Pt", "Pt", "Pt", "Pt", "Pt", "Er", "Er", "Er", "Er", "Pt", "Pt", "Pt", "Pt", "Pt", "Pt", "Pt", "Pt", "Er", "Er", "Er", "Er", "Pt", "Pt", "Pt", "Pt"], "cartesian_positions_angstrom": [[-4.686, 5.614, -16.497], [-0.703, 2.624, -16.21], [-0.319, 7.109, -16.176], [-4.868, 10.484, -16.093], [-4.859, 7.913, -15.159], [1.635, 3.247, -15.027], [-2.65, 6.413, -15.0], [-3.19, 3.293, -14.972], [-2.158, 9.423, -15.006], [-7.572, 6.483, -14.97], [2.116, 6.261, -14.663], [-0.505, 4.895, -14.626], [-4.893, 5.392, -13.786], [-4.953, 9.923, -13.628], [-0.54, 2.318, -13.507], [-0.538, 7.52, -13.385], [0.764, 4.272, -12.612], [-2.963, 11.016, -12.435], [-2.228, 5.252, -12.32], [-0.669, 9.746, -12.234], [-7.076, 7.522, -12.142], [-2.973, 8.184, -12.028], [1.822, 7.751, -11.931], [2.868, 5.175, -11.917], [2.234, 3.276, -10.15], [-0.17, 4.566, -9.903], [-4.247, 11.03, -9.78], [-4.27, 4.652, -9.764], [-2.194, 9.364, -9.726], [-2.266, 2.947, -9.618], [-6.53, 7.919, -7.775], [-0.048, 6.103, -7.687], [-2.179, 7.711, -7.636], [-4.436, 6.272, -7.606], [-8.648, 6.308, -7.568], [2.153, 7.592, -7.517], [-2.185, 9.27, -5.463], [-6.555, 9.27, -5.463], [-2.185, 3.09, -5.463], [-4.37, 4.635, -5.463], [-4.37, 10.816, -5.463], [0.0, 4.635, -5.463], [-4.37, 6.18, -3.278], [-4.37, 12.361, -3.278], [0.0, 6.18, -3.278], [-2.185, 7.725, -3.278], [-6.555, 7.725, -3.278], [2.185, 7.725, -3.278], [-2.185, 9.27, -1.092], [-6.555, 9.27, -1.092], [-2.185, 3.09, -1.092], [-4.37, 4.635, -1.092], [-4.37, 10.816, -1.092], [0.0, 4.635, -1.092], [-4.37, 6.18, 1.092], [-8.74, 6.18, 1.092], [0.0, 6.18, 1.092], [-2.185, 7.725, 1.092], [-6.555, 7.725, 1.092], [2.185, 7.725, 1.092], [-2.185, 9.27, 3.278], [-6.555, 9.27, 3.278], [-2.185, 3.09, 3.278], [-4.37, 4.635, 3.278], [-4.37, 10.816, 3.278], [0.0, 4.635, 3.278], [-4.37, 6.18, 5.463], [-8.74, 6.18, 5.463], [0.0, 6.18, 5.463], [-2.185, 7.725, 5.463], [-6.555, 7.725, 5.463], [2.185, 7.725, 5.463], [2.225, 3.245, 7.472], [-2.192, 3.076, 7.68], [-2.242, 9.202, 7.688], [-4.335, 10.918, 7.681], [-0.002, 4.639, 7.659], [-4.425, 4.594, 7.765], [-6.393, 7.911, 9.58], [-2.179, 7.343, 9.65], [0.151, 0.268, 9.808], [-2.263, 1.581, 9.923], [-4.469, 6.117, 10.08], [0.126, 5.8, 10.096], [-0.455, 9.335, 10.912], [-3.429, 10.423, 11.337], [1.186, 2.515, 11.845], [0.074, 4.643, 12.244], [-4.092, 5.226, 12.384], [-1.693, 2.788, 12.522], [-0.146, 0.377, 12.34], [-6.33, 6.181, 12.683], [-3.588, 7.881, 12.77], [2.48, 4.69, 12.975], [-0.309, 7.137, 13.077], [-6.304, 8.26, 13.956], [-2.017, 10.139, 13.843], [-2.06, 4.903, 14.053], [2.284, 7.063, 14.146], [-0.226, 2.988, 15.279], [-3.84, 12.033, 15.16], [-1.957, 7.619, 15.18], [-3.667, 2.982, 15.316], [-4.775, 6.072, 15.469], [2.361, 4.432, 15.459], [-4.147, 9.097, 15.438], [0.157, 5.968, 15.656], [-6.333, 8.251, 16.719], [-2.19, 5.461, 16.792], [2.449, 6.686, 16.863], [-1.916, 9.991, 16.553], [-4.773, 10.7, 18.088], [-0.319, 7.598, 18.064], [-3.647, 7.615, 18.03], [0.647, 4.479, 18.136], [0.211, 1.555, 18.081], [-4.259, 4.469, 18.17], [-2.043, 2.99, 17.842], [-6.466, 6.007, 18.178], [2.466, 7.026, 19.511], [-2.153, 9.704, 19.224], [-2.037, 5.124, 19.496], [-6.338, 8.386, 19.486], [-0.325, 2.991, 20.888], [-4.764, 6.069, 20.687], [-8.025, 6.082, 20.725], [-3.599, 3.005, 20.763], [0.172, 6.136, 20.602], [-4.196, 9.218, 20.895], [-2.154, 7.49, 20.765], [2.383, 4.627, 20.754]]}}], "notes_on_the_results": {"notes": ["in its cell the two crystals have mixed, so the interface isn't abrupt: the barrier there is that of the mixed layer found, and not of the contact's own crystal and face, and the interface energy includes the heat of that reaction, as far as this thin cell and short search let it go", "the search could add or remove atoms at the chemical potentials given, as if from a reservoir, and the interface energy includes what that gained; had the two crystals been their only source, with pure elements left over, the same cells would give 0.45 J/m², or less if those elements reacted in turn"]}, "run_times": ["structure search with the learned potential PET-MAD (131 atoms): 677 s on 16 vCPUs (AMD EPYC).", "r²SCAN relaxation in our DFT code (131 atoms): 231 s on 16 vCPUs (AMD EPYC).", "r²SCAN single point in our DFT code (131 atoms): 1,365 s on 16 vCPUs (AMD EPYC)."]}